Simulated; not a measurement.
{"formula": "K2HgTiS4", "space_group": "I-4", "property": "band gap", "method": {"name": "HSE06, without phonons or spin–orbit coupling, but for the values that name the coupling", "program": "dft", "known_error": "In our tests on 150 semiconductors to which it gave 1 to 4 eV, HSE06 missed the measured gap by 0.3 eV on average, and was up to about 1 eV too narrow in ionic ones."}, "notes": ["HSE06's band edges were sought on its k-mesh, at points where the ground state's bands lie at or near their edges, and where its own levels pointed to a narrower gap. So a place that symmetry doesn't fix is usually taken from those bands, and is only rough.", "The change that spin–orbit coupling makes to the gap is from HSE06 made self-consistent with it.", "Coordinates of k are in the reciprocal axes of the conventional cell."], "structure": {"cell": {"a": 7.235, "c": 8.283}, "sites": [["K", "2a", 0, 0, 0], ["K", "2c", 0, 0.5, 0.25], ["Hg", "2b", 0, 0, 0.5], ["Ti", "2d", 0, 0.5, 0.75], ["S", "8g", 0.1637, 0.2835, 0.6125]], "relaxed_in": "r²SCAN+rVV10", "starting_structure": "a calculated one from the Alexandria database"}, "values": {"band_gap_eV": 2.01, "gap_type": "indirect", "valence_top_at": "near k = (0.16, 0.8, 0)", "conduction_bottom_at": "zone-boundary point k = (0, 0, 1)", "least_direct_gap_eV": 2.07, "least_direct_gap_at": "zone-boundary point k = (0, 0, 1)", "band_gap_with_spin_orbit_eV": 1.99, "least_direct_gap_with_spin_orbit_eV": 2.06}, "ground_state": {"method": "r²SCAN+rVV10", "program": "dft", "energy_above_hull_meV_per_atom": 70, "band_gap_eV": 1.35, "band_gap_with_spin_orbit_eV": 1.33, "magnetic_order": "none"}, "notes_on_the_results": {"notes": ["At their nearest, the two edges' k-points lie 0.22 Å⁻¹ apart."]}, "run_times": {"this_property": ["HSE06 single point with band energies, 2 runs (8 atoms, bands at 1 k-point): 12 s (16 k-points) and 18 s (4×4×4 k-mesh) on 16 vCPUs (Intel Xeon).", "HSE06+SOC single point with band energies (8 atoms, 16 k-points, bands at 1 k-point): 57 s on 16 vCPUs (Intel Xeon).", "Together these used 23 vCPU-minutes."]}}